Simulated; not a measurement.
{"formula": "GaAlSb2", "space_group": "P-4m2", "property": "a dopant's or impurity's charge states, levels and formation energy", "of": {"defect": "Ca on Ga's site"}, "series": ["Guests on Ga's site in GaAlSb2 (P-4m2)", "Ca on Ga's site in different crystals"], "results": {"r²SCAN+rVV10": {"method": {"name": "r²SCAN+rVV10 supercell at one k-point, searched from several starting structures in PBEsol, corrected for its size, and set against HSE06's band edges, with the energies of the states that are stable or nearly so from a larger supercell of 96 atoms at four k-points", "program": "VASP 6.6.1 for the supercells and the alignment of the band edges, and our DFT code for the host's permittivities, gap in HSE06 and competing phases, with our own scripts for the search, the relaxations and the size correction", "known_error": "As it's run here, 23 levels of single acceptors were 0.20 eV from measured ones on average, or 48% of their mean depth, and mostly too deep. It gave no value for 1 more, which may be the harder ones. The tests of the method as it's run here weren't blind: the calculation, and our rules for which values count, were refined after results on those cases had been seen, though nothing was fitted to them. With earlier builds and no larger supercell, a blind test missed our pass mark on 15 acceptors, whose depths were 0.20 eV from measured ones on average (75% of the mean depth), and mostly too large. Formation energies were checked only for 8 interstitial 3d metals in Si, and were 0.43 eV (16%) from measured ones on average, and mostly too low.", "formation_energies": "They are VASP's, all lowered by 0.04 eV, which is our DFT code's difference from it on single points at a charge of −1, each with its own elements. That is because VASP's PAW files here are lighter."}, "values": {"host_band_gap_in_HSE06_eV": 1.09, "stable_charges": [0, -1], "transition_levels": [{"charges": "0/-1", "rests_on": "a hydrogen-like model with r²SCAN's band mass", "above_valence_band_eV": 0.02, "below_conduction_band_eV": 1.07, "kind": "shallow acceptor"}], "formation_energy_with_fermi_level_at_valence_band_top_eV": {"0": 2.41, "-1": 2.43}, "formation_energy_with_fermi_level_in_mid_gap_eV": 1.88, "growth_for_these_energies": {"favours_the_defect": "most", "chemical_potentials_from_elements_at_0_K_eV": {"Ca": -2.25, "Ga": -0.41}, "in_equilibrium_with": ["elemental Sb", "solid GaSb from the Materials Project", "solid AlSb from the Materials Project", "solid Ca₅Al₂Sb₆ from the Materials Project"]}}, "bader_charges": {"method": "Bader's partition of r²SCAN+rVV10's density in our DFT code, on VASP's structures and spins, in units of e. They are usually much smaller than formal charges.", "by_the_cell's_charge": {"−1": {"guest": 1.38, "atom_that_it_replaces": 0.4, "nearest_neighbours": [{"element": "Sb", "count": 4, "mean_charge": -1.51, "in_the_perfect_crystal": -1.12}]}}}, "second_code": {"method": "Our DFT code repeated the stable states in r²SCAN+rVV10 as single points on VASP's structures and spins, with its own PAW files and its own energies of the elements. It then searched each for a lower electronic state, with the spin free and the atoms held. The structures, the band edges, any change in a larger supercell and any hydrogen-like estimate are taken from the first calculation, so those aren't checked.", "formation_energy_from_the_elements_in_mid_gap": {"VASP_eV": 0.1, "dft_eV": 0.05}, "search_by_charge": {"−1": "It found no state more than 0.05 eV lower."}}}, "HSE06": {"method": {"name": "HSE06 supercell at one k-point, with the atoms relaxed from where r²SCAN+rVV10 left them after a search in PBEsol, and corrected for its size, with r²SCAN+rVV10's changes of energy in a larger supercell of 96 atoms at four k-points", "program": "Our DFT code, after the semilocal runs in VASP 6.6.1, with our own scripts for the search, the relaxations and the size correction", "known_error": "As it's run here, 22 levels of single acceptors were 0.12 eV from measured ones on average, or 29% of their mean depth. It gave no value for 2 more, which may be the harder ones. The tests of the method as it's run here weren't blind: the calculation, and our rules for which values count, were refined after results on those cases had been seen, though nothing was fitted to them."}, "values": {"host_band_gap_eV": 1.09, "stable_charges": [0, -1], "transition_levels": [{"charges": "0/-1", "above_valence_band_eV": 0.02, "below_conduction_band_eV": 1.07, "doubt": "Its hole may be widely spread, which in so small a cell makes it too deep"}]}}, "DD-RSH-CAM": {"method": {"name": "DD-RSH-CAM supercell at one k-point, with the atoms relaxed from where r²SCAN+rVV10 left them after a search in PBEsol, and corrected for its size, with r²SCAN+rVV10's changes of energy in a larger supercell of 96 atoms at four k-points", "program": "Our DFT code, after the semilocal runs in VASP 6.6.1, with our own scripts for the search, the relaxations and the size correction", "known_error": "As it's run here, 20 levels of single acceptors were 0.53 eV from measured ones on average, or 122% of their mean depth, and mostly too deep. We count that as a miss. It gave no value for 4 more, which may be the harder ones. The tests of the method as it's run here weren't blind: the calculation, and our rules for which values count, were refined after results on those cases had been seen, though nothing was fitted to them."}, "values": {"host_band_gap_eV": 1.16, "stable_charges": [0, -1], "transition_levels": [{"charges": "0/-1", "above_valence_band_eV": 0.09, "below_conduction_band_eV": 1.07, "doubt": "Its hole may be widely spread, which in so small a cell makes it too deep"}]}}}, "agreement": "The functionals r²SCAN+rVV10, HSE06 and DD-RSH-CAM agree that this defect can turn negative (an acceptor level), and that it is stable at a charge of 0 and −1. A level counts here however deep it is, and needn't dope the crystal. The one level that can be compared is (0/−1): r²SCAN+rVV10, HSE06 and DD-RSH-CAM put it 2%, 2% and 8% of the way up their gaps, and differ by 6% of the gap. In r²SCAN+rVV10 it is taken as shallow, with a hydrogen-like model's depth. These results aren't independent: the hybrids start from r²SCAN+rVV10's structures and spins, or from each other's, and try no other charge, and r²SCAN+rVV10 takes HSE06's band edges.", "formation_energy_from_the_elements_in_mid_gap": {"about": "The guest comes from its element at 0 K, and any atom that it replaces returns to its own, so no compound limits their chemical potentials. The Fermi level is in the middle of HSE06's gap, and each method has its own lowest charge there. The elements have r²SCAN's structures and magnetic orders in each method, but for weak moments and moves worth under 0.05 eV, and any change that r²SCAN found in a larger supercell is added in each. Unless it's noted otherwise, the r²SCAN and rev-vdW-DF2 values are VASP's, shifted by our DFT code's difference from it on single points in r²SCAN. The HSE06 value comes from the same code and supercells as its levels, with no dispersion forces. The rev-vdW-DF2 value comes from single points in VASP on r²SCAN's structures and spins, at each charge within 0.5 eV of the lowest in r²SCAN. HSE06's and rev-vdW-DF2's formation energies haven't been checked against measurements.", "r²SCAN+rVV10": {"program": "VASP, shifted towards our DFT code", "charge": -1, "energy_eV": 0.05}, "HSE06": {"program": "our DFT code", "charge": -1, "energy_eV": 0.25, "by_charge_with_fermi_level_at_valence_band_top_eV": {"0": 0.77, "−1": 0.8}}, "rev-vdW-DF2": {"program": "VASP, shifted towards our DFT code", "charge": -1, "energy_eV": 0.2}, "agreement": {"on_the_sign": "too near zero to tell", "spread_eV": 0.2, "spread_as_percent_of_the_mean_size": 120}}, "explaining_quantities": {"about": "These are for the first supercell, and the charges that came out stable, except those whose energy is only an estimate. Each functional relaxes from the last one's structure, and stops once it's predicted to gain under 8 meV more (16 in r²SCAN, after its first step), so distances may be a few hundredths of an Å off its own minimum, or still the last one's. One k-point can split bonds that should be equal, by as much as 6% for a soft centre in a narrow gap, and so a splitting of that size doesn't show a real distortion. A guest's move off its site may be false too. Orbitals are Kohn–Sham ones at the supercell's one k-point, which misses the band edges, and count from that functional's own valence-band top with no correction for the cell's charge, so they aren't transition levels. The nearest atoms needn't all be bonded.", "host_band_edges_on_r²SCAN+rVV10's_structure_with_the_mean_potentials_aligned": {"r²SCAN+rVV10": {"valence_band_top_eV": 0.0, "conduction_band_bottom_eV": 0.73}, "HSE06": {"valence_band_top_eV": -0.23, "conduction_band_bottom_eV": 0.86}}, "host_static_permittivity_in_r²SCAN_principal_values": [13.6, 13.6, 13.6], "r²SCAN+rVV10": {"moments_and_shares": "within VASP's atomic spheres", "nearest_atoms_of_the_replaced_atom_Å": {"Sb": [2.65, 2.65, 2.65, 2.65]}, "by_charge": {"-1": {"no_atom_moved_in_this_functional": true, "nearest_atoms_Å": {"Sb": [2.93, 2.93, 2.94, 2.94]}, "guest_off_its_site_Å": 0.06, "largest_move_of_a_host_atom_Å": 0.33, "the_cell's_moment_μB": 0, "highest_filled_orbital": {"eV": -0.04, "percent_on_the_guest": 5}, "lowest_empty_orbital": {"eV": 1.48, "percent_on_the_guest": 2}}}}, "HSE06": {"moments_and_shares": "Hirshfeld's and Voronoi's, in our DFT code", "nearest_atoms_of_the_replaced_atom_Å": {"Sb": [2.65, 2.65, 2.66, 2.66]}, "by_charge": {"0": {"nearest_atoms_Å": {"Sb": [2.96, 2.98, 2.98, 2.99]}, "guest_off_its_site_Å": 0.45, "largest_move_of_a_host_atom_Å": 0.73, "the_cell's_moment_μB": 1, "moment_on_the_guest_μB": 0.07, "highest_filled_orbital": {"eV": -0.11, "percent_on_the_guest": 4}, "lowest_empty_orbital": {"eV": 0.29, "percent_on_the_guest": 7}}, "-1": {"no_atom_moved_in_this_functional": true, "nearest_atoms_Å": {"Sb": [2.93, 2.94, 2.94, 2.95]}, "guest_off_its_site_Å": 0.06, "largest_move_of_a_host_atom_Å": 0.33, "the_cell's_moment_μB": 0, "highest_filled_orbital": {"eV": -0.07, "percent_on_the_guest": 5}, "lowest_empty_orbital": {"eV": 1.86, "percent_on_the_guest": 2}}}}, "DD-RSH-CAM": {"moments_and_shares": "Hirshfeld's and Voronoi's, in our DFT code", "nearest_atoms_of_the_replaced_atom_Å": {"Sb": [2.66, 2.66, 2.66, 2.66]}, "by_charge": {"0": {"nearest_atoms_Å": {"Sb": [2.96, 2.97, 2.97, 2.98]}, "guest_off_its_site_Å": 0.47, "largest_move_of_a_host_atom_Å": 0.73, "the_cell's_moment_μB": 1, "moment_on_the_guest_μB": 0.07, "highest_filled_orbital": {"eV": -0.09, "percent_on_the_guest": 4}, "lowest_empty_orbital": {"eV": 0.38, "percent_on_the_guest": 6}}, "-1": {"no_atom_moved_in_this_functional": true, "nearest_atoms_Å": {"Sb": [2.94, 2.94, 2.95, 2.95]}, "guest_off_its_site_Å": 0.06, "largest_move_of_a_host_atom_Å": 0.33, "the_cell's_moment_μB": 0, "highest_filled_orbital": {"eV": -0.05, "percent_on_the_guest": 5}, "lowest_empty_orbital": {"eV": 1.86, "percent_on_the_guest": 2}}}}}, "structure": {"host": {"relaxed_in": "r²SCAN+rVV10", "relaxed_by": "our DFT code", "cell": {"a": 4.338, "c": 6.129}, "sites": [["Ga", "1a", 0, 0, 0], ["Al", "1c", 0.5, 0.5, 0.5], ["Sb", "2g", 0, 0.5, 0.2487]], "starting_structure": "an ordered model of a disordered alloy, made by putting other elements into a structure from the Materials Project or the Crystallography Open Database and relaxing it with the learned potential PET-OMat"}, "defect_in_r²SCAN+rVV10": {"supercell_vectors_Å": [[-4.338, -8.677, -6.129], [4.338, -8.677, 6.129], [-8.677, 4.338, 6.129]], "the_16_nearest_atoms_from_the_guest_by_charge_Å": {"-1": [["Sb", 0.0, 2.38, 1.71], ["Sb", -0.01, -2.4, 1.68], ["Sb", -2.37, -0.06, -1.74], ["Sb", 2.38, -0.03, -1.74], ["Ga", -0.05, 4.3, -0.03], ["Ga", 4.36, 0.0, -0.01], ["Ga", 0.02, -4.36, -0.01], ["Ga", -4.39, -0.06, -0.11], ["Al", -2.22, 2.2, 3.09], ["Al", 2.18, -2.26, 3.09], ["Al", 2.19, 2.24, 3.1], ["Al", 2.21, 2.15, -3.16], ["Al", -2.21, -2.26, 3.09], ["Al", -2.26, 2.13, -3.16], ["Al", 2.21, -2.22, -3.15], ["Al", -2.26, -2.24, -3.17]]}}}, "notes": {"on all the methods": ["Charges from +1 to −1 were calculated, in a supercell of 48 atoms whose images lie 11.5 Å apart. There, at one mean-value k-point, away from Γ, VASP relaxed 29 defect structures with PBEsol, and then, with r²SCAN+rVV10, the best at each charge that the defect held. A relaxation stops, often at its first step in the second functional, once it is predicted to gain under 4 meV more in the first or 8 meV in the second (16 after its first step), and that gain is counted. One that runs out of steps may have up to 50 meV left. The size correction (after Kumagai and Oba) uses a static permittivity of 13.6. Of the structures in PBEsol, 16 began from random distortions, at charges of 0 and −1. Where PBEsol left other forms near the best there, the lowest few were relaxed in r²SCAN+rVV10 too. Last, two in PBEsol began from the best structure of a nearby charge. That stage found no clearly lower state that is counted. Since the first supercell's size can decide between close structures, four more of them, at charges of 0 and −1, were relaxed in r²SCAN+rVV10 in a larger one too. No clearly lower state came of that.", "Only the nearest neighbours are listed, so longer bonds may be left out.", "Every value leaves out spin–orbit coupling, which in r²SCAN+rVV10 narrows the host's gap by 0.21 eV (28%).", "The host was relaxed with its symmetry kept. On a coarser k-mesh that both codes took, VASP's gap with the supercell's PAW files differs from our DFT code's in HSE06 by +0.032 eV (+2.9%), and in DD-RSH-CAM by +0.132 eV (+11.2%). The conduction-band bottom is set by our DFT code's gap, so depths below it from VASP's cells would change by as much against VASP's own.", "DD-RSH-CAM's share of exact exchange comes from the electronic permittivity in r²SCAN, and wasn't made self-consistent. Fitted to the screening in the random-phase approximation on r²SCAN's bands, its inverse range is 1.15 Å⁻¹.", "The search can still miss a lower structure. In 91 settled defects of a random sample, twelve further random starting structures at each charge that they held lowered the least energy at some Fermi level by over 0.1 eV in 11, in r²SCAN's first supercell. The median of those falls was 0.4 eV (17% of the gap), and the largest 1.9 eV. Counting unstable charges too, 27 of 424 states fell by over 0.1 eV. This record's values include no such further random structures.", "To scale any error here, 0.1 eV is 9.1% of this crystal's gap in HSE06. The tests and other runs of ours that the methods' notes cite mostly used earlier builds of the programs."], "on r²SCAN+rVV10": ["Aligned by the mean electrostatic potential, HSE06's valence-band top lies 0.23 eV below r²SCAN+rVV10's, and its conduction-band bottom 0.13 eV above r²SCAN+rVV10's, whose gap is 0.73 eV with the supercell's settings. Unless it is said below, a deep level stays put while those edges move, so its depth changes by that edge's shift.", "With r²SCAN+rVV10, VASP also relaxed the states that are stable or nearly so in a larger supercell, of 96 atoms whose images lie 15.0 Å apart, and corrected them likewise. That changed their energies by +0.17 eV at 0 and +0.03 eV at −1. In that cell they and the perfect crystal were last relaxed with four k-points in place of one, which by itself changed their energies by up to 0.03 eV, except that a state with a trapped or a widely spread carrier kept one, and takes that change from a state without it. The results include those changes, while the structures are the first cell's. Any other charge takes the change of the nearest one that was repeated. Counting from the valence-band top, the first cell alone gave (0/−1) at 0.09 eV.", "The level (0/−1) is shallow: no deeper state of its hole was found by a search that began in PBEsol, and a hydrogen-like model with a calculated band mass of 0.3 free-electron masses binds it by roughly 0.022 eV.", "At a charge of −1, it has 4 Sb at 2.94 Å, where Ga had 4 Sb at 2.65 Å.", "These energies put the crystal 4 meV per atom above its competing phases of other formulas, which is within the functional's error, so it is taken as level with them, which narrows the chemical potentials' range or fixes them.", "The chemical potentials rest on energies at 0 K in r²SCAN+rVV10, by our DFT code, of the elements, the host and any competing phases, each relaxed within its symmetry and searched for lower magnetic states in small cells. Those phases were picked from lists of known and predicted crystals by earlier calculations and learned potentials' estimates, so one may have been missed. Unmeasured cells that seem to be only the host with a little of the guest weren't counted."], "on HSE06": ["Our DFT code then relaxed the perfect cell and two of the defect's structures in HSE06, on the same lattice but without dispersion forces. The perfect cell's atoms moved by up to 0.01 Å, which gained 0.00 eV, and the defect's structures were given the same moves beforehand. The valence-band top and the gap of 1.09 eV are HSE06's by our DFT code for the crystal's own cell, whose atoms were relaxed likewise, but on a k-mesh and with its symmetry kept. That hardly changed the gap.", "A carrier is widely spread in the hybrid. In so small a cell such a hole's exchange with itself and the size correction tend to make its level too deep, and it may really be shallow.", "At each structure's end our DFT code searched for a lower electronic state, with the net spin free. The atoms were held in that search, so it can miss a state that is lower only once they have moved. For the states that count it found none more than 0.03 eV lower.", "With r²SCAN+rVV10, VASP also relaxed the states that are stable or nearly so in a larger supercell, of 96 atoms whose images lie 15.0 Å apart, and corrected them likewise. That changed their energies by +0.17 eV at 0 and +0.03 eV at −1. In that cell they and the perfect crystal were last relaxed with four k-points in place of one, which by itself changed their energies by up to 0.03 eV, except that a state with a trapped or a widely spread carrier kept one, and takes that change from a state without it. HSE06 wasn't run in that cell, and its energies at those charges are given the same changes. Any other charge takes the change of the nearest one that was repeated.", "As the Fermi level rises through the gap, the defect's charge goes from 0 to −1. (0/−1) lies 0.02 eV above the valence-band top and 1.07 eV below the conduction-band bottom. No positive state was found to be stable in the gap.", "Counting from the valence-band top, the study from r²SCAN+rVV10's energies, in the same gap, has (0/−1) shallow, about 0.022 eV from the valence-band top by a hydrogen-like model.", "At a charge of −1, it has 4 Sb at 2.94 Å, where Ga had 4 Sb at 2.65 Å. At a charge of 0, with one unpaired electron, it has 4 Sb at 2.96 to 2.99 Å, where Ga had 4 Sb at 2.65 Å, and lies 0.5 Å off the site, and one Sb atom has moved 0.7 Å away from the defect's site.", "The defect's own relaxation in HSE06 gained 0.01 eV at 0 and 0.00 eV at −1. At a charge of 0 a carrier has a wide orbital, which in so small a cell gains up to 0.09 eV too much by exchange with itself, so it may be bound that much less."], "on DD-RSH-CAM": ["Our DFT code then relaxed the perfect cell and two of the defect's structures in DD-RSH-CAM, on the same lattice but without dispersion forces. The perfect cell's atoms moved by up to 0.02 Å, which gained 0.02 eV, and the defect's structures were given the same moves beforehand. The valence-band top and the gap of 1.16 eV are DD-RSH-CAM's by our DFT code for the crystal's own cell, whose atoms were relaxed likewise, but on a k-mesh and with its symmetry kept. That narrowed the gap by 0.01 eV. DD-RSH-CAM's share of exact exchange falls from 100% at short range to 8% at long range, which is the inverse of the crystal's electronic permittivity, and is half way between at 0.4 Å.", "A carrier is widely spread in the hybrid. In so small a cell such a hole's exchange with itself and the size correction tend to make its level too deep, and it may really be shallow.", "At each structure's end our DFT code searched for a lower electronic state, with the net spin free. The atoms were held in that search, so it can miss a state that is lower only once they have moved. For the states that count it found none more than 0.03 eV lower.", "With r²SCAN+rVV10, VASP also relaxed the states that are stable or nearly so in a larger supercell, of 96 atoms whose images lie 15.0 Å apart, and corrected them likewise. That changed their energies by +0.17 eV at 0 and +0.03 eV at −1. In that cell they and the perfect crystal were last relaxed with four k-points in place of one, which by itself changed their energies by up to 0.03 eV, except that a state with a trapped or a widely spread carrier kept one, and takes that change from a state without it. DD-RSH-CAM wasn't run in that cell, and its energies at those charges are given the same changes. Any other charge takes the change of the nearest one that was repeated.", "As the Fermi level rises through the gap, the defect's charge goes from 0 to −1. (0/−1) lies 0.09 eV above the valence-band top and 1.07 eV below the conduction-band bottom. No positive state was found to be stable in the gap.", "Counting from the valence-band top, the study from r²SCAN+rVV10's energies, in HSE06's gap of 1.1 eV, has (0/−1) shallow, about 0.022 eV from the valence-band top by a hydrogen-like model.", "At a charge of −1, it has 4 Sb at 2.94 Å, where Ga had 4 Sb at 2.66 Å. At a charge of 0, with one unpaired electron, it has 4 Sb at 2.97 Å, where Ga had 4 Sb at 2.66 Å, and lies 0.5 Å off the site, and one Sb atom has moved 0.7 Å away from the defect's site.", "The defect's own relaxation in DD-RSH-CAM gained 0.01 eV at 0 and 0.00 eV at −1. At a charge of 0 a carrier has a wide orbital, which in so small a cell gains up to 0.14 eV too much by exchange with itself, so it may be bound that much less."]}, "run_times": ["HSE06 single point, with a search for lower states, in our DFT code (48 atoms): 128 s on 8 vCPUs (AMD EPYC).", "HSE06 relaxation, with a search for lower states, in our DFT code, 3 runs (48 atoms): 73 to 223 s each on 8 vCPUs (AMD EPYC).", "HSE06 band edges of the host in our DFT code (4 atoms): 7 s on 16 vCPUs (AMD EPYC).", "HSE06 relaxation of the host's own cell in our DFT code (4 atoms): 20 s on 8 vCPUs (Intel Xeon).", "HSE06 band edges of the host in our DFT code (4 atoms): 28 s on 8 vCPUs (Intel Xeon).", "DD-RSH-CAM single point, with a search for lower states, in our DFT code (48 atoms): 149 s on 8 vCPUs (AMD EPYC).", "DD-RSH-CAM relaxation, with a search for lower states, in our DFT code, 3 runs (48 atoms): 109 to 314 s each on 8 vCPUs (AMD EPYC).", "DD-RSH-CAM band edges of the host in our DFT code (4 atoms): 7 s on 16 vCPUs (AMD EPYC).", "DD-RSH-CAM relaxation of the host's own cell in our DFT code (4 atoms): 11 s on 8 vCPUs (AMD EPYC).", "DD-RSH-CAM band edges of the host in our DFT code (4 atoms): 43 s on 8 vCPUs (Intel Xeon).", "HSE06 single point of a reference in our DFT code, 2 runs (1 to 4 atoms): 12 to 23 s each on 8 vCPUs (AMD EPYC).", "r²SCAN+rVV10 single point, with a search for lower states, in our DFT code, 2 runs (48 atoms): 51 to 61 s each on 8 vCPUs (AMD EPYC).", "r²SCAN+rVV10 single point of a reference in our DFT code, 2 runs (1 to 4 atoms): 6 to 8 s each on 8 vCPUs (AMD EPYC, Intel Xeon)."]}